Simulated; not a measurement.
{"formula": "Ca2Pt4Sn3Bi", "space_group": "P-4m2", "property": "electric field gradients and quadrupole couplings", "method": {"name": "r²SCAN", "program": "dft", "known_error": "These runs use's own PAW data, which differ from the ground state's."}, "notes": ["Spin–orbit coupling is left out, which can move the gradients at and beside Pt, Sn and Bi. In our tests it moved some heavy elements' by next to nothing, and Bi's in Bi₂Se₃ by over half."], "caution": "Some of these results are doubtful; see the notes after them.", "values": {"sites": {"Ca": {"Vzz_1e21_V_per_m2": 0.4, "asymmetry": 0.87, "isotope": "43Ca", "quadrupole_coupling_size_MHz": 0.398, "highest_NQR_line_MHz": 0.078}, "Pt1": {"Vzz_1e21_V_per_m2": 7.05, "asymmetry": 0.0}, "Pt2": {"Vzz_1e21_V_per_m2": 8.21, "asymmetry": 0.0}, "Pt3": {"Vzz_1e21_V_per_m2": -6.62, "asymmetry": 0.0}, "Sn1": {"Vzz_1e21_V_per_m2": -10.9, "asymmetry": 0.0}, "Sn2": {"Vzz_1e21_V_per_m2": -4.49, "asymmetry": 0.14}, "Bi": {"Vzz_1e21_V_per_m2": -28.7, "asymmetry": 0.0, "Vzz_axis": "along c", "isotope": "209Bi", "quadrupole_coupling_size_MHz": 293, "highest_NQR_line_MHz": 48.8}}}, "structure": {"cell": {"a": 4.661, "c": 10.651}, "sites": [["Ca", "2g", 0, 0.5, 0.2323], ["Pt", "1a", 0, 0, 0], ["Pt", "1b", 0.5, 0.5, 0], ["Pt", "2g", 0, 0.5, 0.6363], ["Sn", "1c", 0.5, 0.5, 0.5], ["Sn", "2g", 0, 0.5, 0.8792], ["Bi", "1d", 0, 0, 0.5]], "relaxed_in": "r²SCAN", "starting_structure": "a calculated one from the Alexandria database"}, "ground_state": {"method": "r²SCAN", "program": "dft", "energy_above_hull_meV_per_atom": 97, "magnetic_order": "none"}, "notes_on_the_results": {"notes": ["The gradients are for atoms at rest. Vzz is the tensor's principal value of largest size. A coupling is the size of eQVzz/h, for the isotope's tabulated quadrupole moment Q (Stone, IAEA, INDC(NDS)-0833, 2021, and for Bi arXiv:2503.19488). A site's number counts its element's sites in the structure's order.", "By Löwdin's projections in the DFT code, Bi's p orbital along the axis of Vzz holds 1.23 electrons, and the two across it 1.02 each on average. These counts move charge from anions to cations, so they compare only between sites with like neighbours, and to about 0.03 electron. In our tests such counts followed large changes of a gradient, but not always those of about 10%.", "The gradient at Pt1, Pt2 and Pt3 is what is left of large parts that cancel.", "At Ca, Pt1, Pt2, Pt3, Sn1 and Sn2, a coarser mesh of k-points may change the gradient by up to a quarter, or by 0.04 × 10²¹ V/m² where it is small.", "We haven't compared a gradient at Pt1, Pt2 and Pt3 with measurement, so the known error doesn't cover it.", "Where the asymmetry is near 1, Vzz's sign and axis say little."]}, "run_times": {"this_property": ["r²SCAN single point with electric field gradients (10 atoms, 1,690 k-points): 1.9 min on 4 vCPUs (Intel Xeon).", "r²SCAN single point with electric field gradients on a coarser k-mesh as a check (10 atoms, 784 k-points): 38 s on 4 vCPUs (Intel Xeon).", "r²SCAN single point (10 atoms, 384 k-points): 79 s on 4 vCPUs (Intel Xeon).", "Together these used 15 vCPU-minutes."]}}